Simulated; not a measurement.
{"formula": "CoNi5Zn6", "space_group": "Cmmm", "property": "Bader charges", "method": {"name": "r²SCAN, with Bader's analysis of the density", "program": "our DFT code", "known_error": "In our tests on over 100 crystals, our DFT code's and VASP's mean charges of an element differed by 0.01 e in the median, and by about 0.3 e at most, in perchlorates, where our DFT code's match a calculation with all the electrons."}, "notes": ["A Bader charge is not an oxidation state: in a salt it's usually smaller, and in an alloy it also counts how the atoms share the space.", "Our own script averages the atoms' charges, and gives any maximum of the density on a bond between two like atoms of a non-metal or metalloid to those atoms.", "Electrons between the atoms, as in an electride, count as an atom's unless the density has a maximum there.", "The remaining notes are on the crystal's structure and ground state.", "r²SCAN puts the magnetic metals Cr, Fe and Co too low in energy beside many of their compounds, so one that has been made can seem unstable, most of all where that element is among its competing phases.", "r²SCAN can give a metal moments that are too large, or that the real one lacks, and can choose the wrong order."], "structure": {"cell": {"a": 3.894, "b": 11.691, "c": 6.121}, "sites": [["Co", "2a", 0, 0, 0], ["Ni", "2d", 0, 0, 0.5], ["Ni", "4i", 0, 0.3326, 0], ["Ni", "4j", 0, 0.3332, 0.5], ["Zn", "4l", 0, 0.5, 0.2501], ["Zn", "8n", 0, 0.1669, 0.2502]], "relaxed_in": "r²SCAN", "starting_structure": "a calculated one from the Alexandria database"}, "values": {"mean_charges_e": {"Co": -0.06, "Ni": -0.24, "Zn": 0.21}, "mean_basin_volumes_Å3": {"Co": 11.9, "Ni": 12.1, "Zn": 11.2}}, "ground_state": {"method": "r²SCAN", "program": "our DFT code", "energy_above_hull_meV_per_atom": 26, "magnetic_order": "antiferromagnetic"}, "run_times": {"this_property": ["Our DFT code, r²SCAN single point with Bader charges (24 atoms, 324 k-points, spin-polarised): 99 s on 16 vCPUs (AMD EPYC)."]}}